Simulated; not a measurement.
{"formula": "KLi2(OH)3", "space_group": "P2_1/m", "property": "relaxed structure and formation energy", "method": {"name": "r²SCAN+rVV10", "program": "dft", "known_error": "On layered crystals in our tests, it missed measured formation enthalpies by 0.08 eV per atom and volumes by 1.9% on average. Its competing phases and elements may have used one too. Put on one zero, their energies agreed within 0.13 meV per atom in nine of ten, but about one magnetic run in fifty ended in another state."}, "notes": ["A learned potential took the relaxation's first steps, and DFT finished it. No distortion of lower symmetry was looked for, except any that an order of spins or orbitals brings, so the crystal may be unstable against one.", "The hull is built from a list of measured and predicted phases of these elements, in the same method. Most of those were relaxed by a learned potential and then loosely by DFT, which in a few left the potential's cell as it was.", "The formation energy leaves out zero-point energy, which matters with so much hydrogen.", "A label such as O1 counts that element's sites, in the structure's order.", "The formation energy is relative to bcc K, bcc Li, O₂ molecules and H₂ molecules.", "The relaxed crystal is itself among the listed phases, one from the Materials Project.", "The gap in r²SCAN+rVV10 is typically 20 to 30% too narrow, by our tests."], "caution": "Some of these results are doubtful; see the notes after them.", "values": {"formation_energy_eV_per_atom": -1.631, "energy_above_hull_meV_per_atom": 0, "cohesive_energy_eV_per_atom": 3.82, "band_gap_eV": 5.49, "gap_is_direct": true, "least_direct_gap_eV": 5.49, "density_g_per_cm3": 2.09, "volume_Å3_per_atom": 9.19, "magnetic_order": "none", "dimensions_of_bonding": 3, "is_polar": false, "nearest_neighbours_Å": {"O–H": 0.96, "Li–O": 1.88, "K–O": 2.78}, "neighbours": {"K": "11 O at 2.78 to 3.31 Å [1 more O at 3.68 Å]", "Li": "4 O at 1.88 to 2.00 Å [LiO₄ tetrahedron, angles 97 to 127°]", "O1": "1 H at 0.97 Å, 2 Li at 1.91 Å (Li–O–Li 81°) and 4 K (1 at 2.78, 2 at 2.86 and 1 at 3.22 Å)", "O2": "1 H at 0.97 Å, 4 Li (2 at 1.96 and 2 at 2.00 Å) and 2 K at 3.15 Å", "O3": "1 H at 0.96 Å, 2 Li at 1.88 Å (Li–O–Li 86°) and 4 K (1 at 2.88, 1 at 3.04 and 2 at 3.13 Å)", "H1": "1 O at 0.96 Å, facing 1 O at 2.15 Å (O–H···O 158°)", "H2 and H3": "1 O at 0.97 Å, facing 1 O at 1.91 to 1.94 Å (O–H···O 165 to 174°)"}, "shortest_distances_of_other_pairs_Å": {"Li–Li": 2.47, "K–Li": 3.08}, "lowest_mixture_of_other_formulas": [{"formula": "LiOH", "space_group": "P4_2/mbc", "share_of_atoms": 0.667, "formation_energy_eV_per_atom": -1.67, "structure_is_from": "our own calculations"}, {"formula": "KOH", "space_group": "P2_1/c", "share_of_atoms": 0.333, "formation_energy_eV_per_atom": -1.481, "structure_is_from": "the Materials Project"}], "energy_above_that_mixture_meV_per_atom": -25}, "structure": {"cell": {"a": 5.663, "b": 5.034, "c": 5.946, "beta": 102.48}, "sites": [["K", "2e", 0.1579, 0.25, 0.2734], ["Li", "4f", 0.3487, 0.0043, 0.8156], ["O", "2e", 0.0881, 0.25, 0.7967], ["O", "2e", 0.6182, 0.25, 0.9207], ["O", "2e", 0.6763, 0.25, 0.4203], ["H", "2e", 0.6135, 0.25, 0.5586], ["H", "2e", 0.7806, 0.25, 0.8906], ["H", "2e", 0.9687, 0.25, 0.6518]], "relaxed_in": "r²SCAN+rVV10", "before_relaxation": {"source": "a calculated one from the Materials Project", "space_group": "P2_1/m", "cell": {"a": 5.782, "b": 5.165, "c": 6.322, "beta": 103.14}, "sites": [["K", "2e", 0.1563, 0.25, 0.2556], ["Li", "4f", 0.3465, 0.0048, 0.8227], ["O", "2e", 0.0833, 0.25, 0.8088], ["O", "2e", 0.6152, 0.25, 0.9261], ["O", "2e", 0.6811, 0.25, 0.4036], ["H", "2e", 0.6207, 0.25, 0.5344], ["H", "2e", 0.7701, 0.25, 0.8864], ["H", "2e", 0.981, 0.25, 0.6624]]}}, "notes_on_the_results": {"notes": ["Through its 4 O, Li shares edges with 3 Li, and corners with 2 Li (Li–O–Li 126°). That count leaves out K.", "Learned potentials relaxed some other structures of this formula and put them higher, and DFT didn't calculate them, so one may still be lower.", "No moments survive from a start with parallel spins.", "The band gap is direct, at Γ."]}, "run_times": {"relaxation_and_ground_state": ["r²SCAN+rVV10 single point, 2 runs (18 atoms): 7 s (60 k-points, spin-polarised) and 10 s (240 k-points) on 16 vCPUs (AMD EPYC).", "r²SCAN+rVV10 relaxation (18 atoms, 60 k-points, 7 steps): 5 s on 16 vCPUs (AMD EPYC).", "r²SCAN+rVV10 single point with band energies (18 atoms, 60 k-points, bands at 126 k-points): 6 s on 16 vCPUs (AMD EPYC).", "r²SCAN+rVV10 single point with band energies (18 atoms, 60 k-points, bands at 5 k-points): 8 s on 4 vCPUs (AMD EPYC).", "Together these used 8.0 vCPU-minutes."]}}